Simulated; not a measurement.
{"formula": "Ag2ZnSiS4", "space_group": "Pc", "property": "point defect", "of": {"defect": "Fe on Zn's site"}, "method": {"name": "r²SCAN supercell at one k-point, searched from several starting structures in PBEsol, corrected for its size, and set against HSE06's band edges", "program": "VASP 6.6.1, with our DFT code for the band edges and the permittivity, and pydefect 0.10.1 for the correction", "known_error": "Twenty-nine levels of Ti to Cu, nearly all in tetrahedral semiconductors, were 0.2 eV from measured ones on average, but both in gaps of over 3.5 eV were 0.8 too high; formation energies were 0.5 eV off for Schottky and Frenkel pairs, nearly all in halides, and a like calculation of neutral oxygen vacancies was 0.8 eV off."}, "notes": ["Charges from +4 to −2 were calculated, in a supercell of 64 atoms whose images lie 12.1 Å apart. There, at one mean-value k-point, away from Γ, VASP relaxed 32 defect structures with PBEsol, and then, with r²SCAN, the best at each charge that the defect held. A relaxation stops, often at its first step in the second functional, once it is predicted to gain under 4 meV more in the first or 8 meV in the second, and that gain is counted. One that runs out of steps may have up to 50 meV left. The size correction (after Kumagai and Oba) uses a static permittivity of 8.5 to 8.7 by axis.", "Where Fe has a partly filled d or f shell, its levels are less sure, since r²SCAN misplaces such a shell.", "An electron that might trap itself beside it wasn't sought. Only the nearest neighbours are listed, so longer bonds may be left out. HSE06 often makes so wide a gap too narrow, by a few tenths of an eV or, in the widest, by over 2 eV, so levels may lie further from one edge or both than is given, and one just inside the true gap may be missed. The edges' error also passes into the formation energies of charged states, and of those with a shallow or localised carrier.", "The remaining notes are on the crystal's structure and ground state.", "r²SCAN puts Cu's and Ag's filled d levels too high, so such a compound's gap is typically 0.6 to 1.1 eV too narrow, and can close."], "caution": "Some of these results are doubtful; see the notes after them.", "values": {"host_band_gap_eV": 2.95, "stable_charges": [1, 0, -1], "transition_levels": [{"charges": "+1/0", "above_valence_band_eV": 0.84, "below_conduction_band_eV": 2.11}, {"charges": "0/-1", "above_valence_band_eV": 2.58, "below_conduction_band_eV": 0.38}], "formation_energy_with_fermi_level_at_valence_band_top_eV": {"+1": -0.82, "0": 0.02, "-1": 2.6}, "formation_energy_with_fermi_level_in_mid_gap_eV": 0.02, "growth_for_these_energies": {"favours_the_defect": "most", "chemical_potentials_from_elements_at_0_K_eV": {"Fe": -0.68, "Zn": -1.53}, "in_equilibrium_with": ["elemental Ag", "solid SiS₂ from the Materials Project", "solid Ag₁₀Si₃S₁₁ from the Materials Project", "solid AgFe₂S₃ from the Materials Project"]}, "unpaired_electrons": {"+1": 5, "0": 4, "-1": 3}, "capture_of_a_carrier": {"charge_before": 1, "captures": "electron", "zero_phonon_line_eV": 2.11, "relaxation_energy_eV": 0.17, "mean_phonon_energy_meV": 50, "huang_rhys_factor": 3.5, "classical_barrier_to_nonradiative_capture_eV": 5.36, "emission_peak_if_radiative_eV": 1.94, "emission_width_at_300_K_eV": 0.25}}, "structure": {"cell": {"a": 6.427, "b": 6.553, "c": 10.163, "beta": 128.8}, "sites": [["Ag", "2a", 0, 0.1536, 0], ["Ag", "2a", 0.234, 0.3205, 0.7475], ["Zn", "2a", 0.7418, 0.3142, 0.242], ["Si", "2a", 0.4979, 0.184, 0.4951], ["S", "2a", 0.1529, 0.1994, 0.4816], ["S", "2a", 0.4096, 0.3156, 0.2733], ["S", "2a", 0.6124, 0.1265, 0.0075], ["S", "2a", 0.8166, 0.3406, 0.7188]], "relaxed_in": "r²SCAN", "starting_structure": "a calculated one from the Materials Project"}, "ground_state": {"method": "r²SCAN", "program": "our DFT code", "energy_above_hull_meV_per_atom": 0, "magnetic_order": "none"}, "notes_on_the_results": {"notes": ["Aligned by the mean electrostatic potential, HSE06's valence-band top lies 0.52 eV below r²SCAN's, and its conduction-band bottom 0.20 eV above r²SCAN's, whose gap is 2.24 eV with the supercell's settings. Unless it is said below, a deep level stays put while those edges move, so its depth changes by that edge's shift.", "At a charge of 0, with four unpaired electrons and 92% of the atoms' spin on one Fe, it has 4 S at 2.31 to 2.36 Å, where Zn had 4 S at 2.32 to 2.36 Å. At a charge of −1, with three unpaired electrons and 97% of the atoms' spin on one Fe, it has 4 S at 2.29 to 2.34 Å, where Zn had 4 S at 2.32 to 2.36 Å. At a charge of +1, with five unpaired electrons and 81% of the atoms' spin on one Fe, it has 4 S at 2.29 to 2.32 Å, where Zn had 4 S at 2.32 to 2.36 Å.", "At a charge of +1 the defect can capture an electron from the conduction-band bottom, which frees 2.11 eV. The atoms then move, by 1.2 amu^½ Å in mass-weighted distance, and give 0.17 eV to phonons, so the emission peaks at 1.94 eV. Of that relaxation, 0.09 eV is the correction for the cell's size, mostly for the ions' polarisation beyond it. The motion and its forces are only those within the cell. By the forces that set off that motion, the phonons' mean energy is 50 meV, and so the Huang–Rhys factor is 3.5. That makes the band 0.22 eV wide at half its height in the cold, and 0.25 eV at 300 K. The two states' parabolas cross 5.4 eV up, which is the classical barrier to capture without light. Any error in HSE06's gap passes into these energies. Stiff modes rule the phonons' mean energy, so the Huang–Rhys factor is a lower bound. This isn't the light of a transition within Fe's own d or f shells, which wasn't calculated. In our tests in GaN, this method's emission peaks were 0.15 to 0.9 eV too low.", "With the Fermi level at the valence-band top, the formation energy is 2.58 eV at a charge of +4 and 0.61 eV at +2. By these runs those charges are never stable, and in a larger cell the defect may not keep them.", "With the Fermi level less than 0.82 eV above the valence-band top, or less than 0.36 eV below the conduction-band bottom, its energy is below zero, so it would form until it had pushed the Fermi level back."]}, "run_times": {"this_property": ["Our DFT code, r²SCAN single point (16 atoms, 36 k-points): 14 s on 4 vCPUs (AMD EPYC).", "Our DFT code, HSE06 single point with band energies (16 atoms, 36 k-points, bands at 1 k-point): 2.1 min on 16 vCPUs (AMD EPYC).", "Our DFT code, r²SCAN single point with band energies (16 atoms, 60 k-points, bands at 4 k-points): 22 s on 4 vCPUs (AMD EPYC).", "Our DFT code, r²SCAN DFPT Γ-point phonons, permittivity and Born charges with their ground state (16 atoms, 48 k-points, further k-points of its own for the field's response): 1.8 min on 16 vCPUs (AMD EPYC).", "pydefect, finite-size charge corrections, 37 runs: 1 to 3 s each on 4 vCPUs (AMD EPYC), summing to 78 s.", "Its runs, timed or not, include those on the perfect crystal, and any on an element, but not those behind its hull of competing phases."]}}